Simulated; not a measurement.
{"formula": "Bi2PdO5", "space_group": "Pnma", "property": "orbital make-up of the electronic states", "method": {"name": "r²SCAN, with Löwdin's projections of the states", "program": "our DFT code", "known_error": "In our tests on 61 crystals, our DFT code and VASP agreed within 0.05 eV on a centre and 1 point on a share nine times in ten, but another choice of orbitals often changes a share by 10 to 60% of itself, and typically moves a centre by 0.1 eV, or by 0.3 for an early metal's d and 0.7 for a metal's p."}, "notes": ["Our DFT code projects the states on free atoms' orbitals, made orthogonal by Löwdin's method, and our own script averages over energy, so counts and shares are approximate.", "A shell's centre is the mean energy of the middle 80% of its filled states, over all its element's atoms, and its marks are the means around their 10% and 90% points. Its count includes its share of the bonds, so a formally empty shell has one too.", "What a shell has below the lowest energy that is counted, as in the 2s bands of N, O and F, is left out, so its count can be short.", "Energies are from the valence-band top, and states are counted down to −12 eV, or −17 for Bi 6s. A shell may have gaps between its marks, so its centre is a mean and needn't be a level. Weight in a distant band can pull a mark far out, and the centre too.", "The shares of the highest filled and the lowest empty state are means over any states that are degenerate with them. Those within 0.3 eV can differ, since a flatter band nearby can outweigh that state.", "The rest of the states lies in shells that aren't named, such as most elements' outer s, or in no orbital, as between the atoms. Most metals' empty p shells aren't projected on, so their neighbours' counts and shares take in part of that weight.", "These states are calculated without spin–orbit coupling, which would split Bi 6p."], "caution": "The crystal's structure or ground state is in some doubt; see the notes after the results.", "values": {"filled_shells": {"Bi 6s": {"electrons_per_atom": 1.7, "centre_eV": -8.65, "lower_mark_eV": -10.1, "upper_mark_eV": -1.4}, "Bi 6p": {"electrons_per_atom": 1.4, "centre_eV": -3.5, "lower_mark_eV": -5.8, "upper_mark_eV": -1.2}, "Pd 4d": {"electrons_per_atom": 7.8, "centre_eV": -4.06, "lower_mark_eV": -6.8, "upper_mark_eV": -1.0}, "O 2p": {"electrons_per_atom": 4.9, "centre_eV": -3.0, "lower_mark_eV": -6.5, "upper_mark_eV": -0.7}}, "shares_within_0.3_eV_of_the_valence_band_top_percent": {"O 2p": 70, "Bi 6s": 11, "Pd 4d": 11, "Bi 6p": 6, "the rest": 2}, "shares_within_0.3_eV_of_the_conduction_band_bottom_percent": {"Pd 4d": 47, "O 2p": 40, "Bi 6s": 1, "Bi 6p": 1, "the rest": 11}, "shares_of_the_highest_filled_state_percent": {"O 2p": 69, "Bi 6s": 12, "Pd 4d": 10, "Bi 6p": 7, "the rest": 2}, "shares_of_the_lowest_empty_state_percent": {"Pd 4d": 47, "O 2p": 39, "Bi 6s": 2, "Bi 6p": 1, "the rest": 11}}, "structure": {"cell": {"a": 8.382, "b": 3.838, "c": 14.818}, "sites": [["Bi", "4c", 0.1523, 0.25, 0.0669], ["Bi", "4c", 0.199, 0.25, 0.7543], ["Pd", "4c", 0.0684, 0.25, 0.4278], ["O", "4c", 0.1925, 0.25, 0.3155], ["O", "4c", 0.2669, 0.25, 0.4955], ["O", "4c", 0.3631, 0.25, 0.1476], ["O", "4c", 0.3957, 0.25, 0.6651], ["O", "4c", 0.4275, 0.25, 0.9574]], "relaxed_in": "r²SCAN", "starting_structure": "a calculated one from the Alexandria database"}, "ground_state": {"method": "r²SCAN", "program": "our DFT code", "energy_above_hull_meV_per_atom": 106, "magnetic_order": "none"}, "notes_on_the_results": {"notes": ["The remaining notes are on the crystal's structure and ground state.", "The crystal's relaxation moved far from the starting structure.", "The ground state's band edges weren't searched for again with spin–orbit coupling, so its gap with that may be too wide.", "In r²SCAN, a gap as narrow as this crystal's is often half the real one, or less."]}, "run_times": {"this_property": ["Our DFT code, r²SCAN single point with density of states (32 atoms, 96 k-points, 420-point k-mesh for the density of states): 2.2 min on 16 vCPUs (Intel Xeon)."]}}